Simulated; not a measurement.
{"step": "the O vacancy + H₂ → 2 H on its cations", "site": "a vacancy of O", "place": "0.1 Å into the amorphous Al₂O₃ from interface 1, amorphous HfO₂ under amorphous Al₂O₃", "stack": "amorphous HfO₂ on amorphous Al₂O₃", "series": ["the reactions of one O vacancy (at O221, a vacancy of O) in a stack of amorphous HfO₂ on amorphous Al₂O₃, by the reagent", "the step the O vacancy + H₂ → 2 H on its cations, at the O vacancy of amorphous HfO₂ in a stack of amorphous HfO₂ on amorphous Al₂O₃, by its depth at interface 1, amorphous HfO₂ under amorphous Al₂O₃", "the O vacancy + H₂ → 2 H on its cations, at the vacancy that O221 leaves in a stack of amorphous HfO₂ on amorphous Al₂O₃, and in stacks made from the same glass, by the share of Zr among Hf and Zr"], "model": "The clean cell has 250 atoms and is 11.0 × 11.0 Å in the plane. It repeats 12 Å of amorphous HfO₂ and 11 Å of amorphous Al₂O₃, with no vacuum. The periodic stack has 12 Å of amorphous HfO₂ and 11 Å of amorphous Al₂O₃, with two abrupt interfaces and no hydrogen. Both glasses were melted and quenched together, with walls to keep their cations from mixing, on the learned potential NEP89, and then annealed on the learned potential PET-MAD, while a restraint kept the layers from polarising along the normal. This one was chosen from 8 that r²SCAN relaxed, by their energies, gaps, built-in fields and odd coordinations. r²SCAN aged it by keeping whichever of 210 local disturbances lowered it, and relaxed its atoms and its period at a fixed area. It is one model of many possible local structures.", "method": "Plane-wave PAW DFT in our DFT code, with waves that fade out about a cutoff of 510 eV and end at 561, the one k-point (¼, ¼, ¼) and 0.01 eV of Gaussian smearing. A model of springs sketched routes for this step, with its possible partners and the sides from which they meet. PET-MAD and another learned potential followed those, and proposed 2 routes. The meta-GGA r²SCAN took a single point at each one's top, and relaxed the ends of the lowest 1, with all atoms free in a fixed lattice. It ran a climbing-image nudged elastic band of five inner images on 1 of them. That path dipped under an end, so it was run again from the dip. The screened hybrid HSE06 then relaxed that route's ends and band again. The values in the double range-separated hybrid HISS are single points on HSE06's structures. The values in r²SCAN+rVV10 and the GGA RPBE are single points on r²SCAN's structures. The periodic images of each stage's fitted dipole are removed by this study's own model of layered dielectrics. Every functional's start, top and end were solved with a search for lower electronic states. This is one step at one site of one model, and another mechanism can be lower. The energies have no vibrations, tunnelling or temperature.", "known_errors": "Against 10 measured activation energies of H₂'s reaction with dangling bonds and of the H's loss, with zero-point terms, HSE06 was 0.35 eV off on average (16% of their size). That missed our marks, but beat predicting no change between like cases. The others' mean misses were: HISS 0.36 eV (17%), r²SCAN 0.39 eV (18%). At the Si and Ge of a channel, its barriers counted from H₂ in the gas were on average 0.33 eV too low (21%), and its energies to free an H atom 0.48 eV too high (18%). Some of the measured barriers count from H₂ dissolved in the oxide, which could move that first error by 0.1 eV (6%) either way. Those are all in Si, SiGe, SiC or SiO₂, and no other material's, passivant's or step's energy was checked. In 162 cases drawn at random, a wider search from another seed found a top over 0.1 eV lower in r²SCAN for 11, by up to 1.05 eV (65% of its barrier). In 124 cases, VASP's r²SCAN barrier on the same structures differed by 0.01 eV on average (0.9%). A site alone was relaxed once from the clean stack's structure, with no search for lower forms. ", "notes": ["In HSE06 O50 has left its own site at the start, and lies 0.1 Å from the vacancy's. So the vacancy has moved, and the energies that use the start include that move.", "In HSE06 the path passes a well of at least 0.42 eV, so it is more than one step, and only one of its tops was climbed.", "In r²SCAN the path passes a well of at least 0.41 eV, so it is more than one step, and only one of its tops was climbed.", "In HSE06, HISS, r²SCAN, r²SCAN+rVV10 and RPBE the top is lower with more unpaired spins than the path had, and has that state's energy, without a relaxation of its own."], "conventions": "The reaction energy is the end's less the start's. Each is this route's own local minimum, with the reactants or the products side by side, and their lowest form can lie well under it. Atoms keep their numbers in the clean stack, but for added ones and the site's own H, which follow those, and z runs across the layers. Each near atom is given in one periodic image, so a bond may cross the cell's edge. An IAO charge is an atom's charge in our DFT code's intrinsic atomic orbitals.", "bonds_in_HSE06": {"broken": ["Hf8–O90", "O50–Al123", "H251–H252"], "formed": ["Hf2–H251", "Hf2–H252", "Hf15–H252", "Hf17–O50", "Al123–H251"]}, "barrier_eV": {"HSE06": 0.96, "HISS": 1.04, "r²SCAN": 0.91, "r²SCAN+rVV10": 0.91, "RPBE": 0.87}, "reverse_barrier_eV": {"HSE06": 2.17, "HISS": 2.43, "r²SCAN": 2.1, "r²SCAN+rVV10": 2.08, "RPBE": 1.73}, "reaction_energy_eV": {"HSE06": -1.21, "HISS": -1.39, "r²SCAN": -1.19, "r²SCAN+rVV10": -1.17, "RPBE": -0.86}, "eV over the neutral site alone and H₂ in the gas": {"start": {"HSE06": -0.18, "HISS": -0.28, "r²SCAN": -0.29, "r²SCAN+rVV10": -0.38, "RPBE": 0.2}, "top": {"HSE06": 0.79, "HISS": 0.76, "r²SCAN": 0.62, "r²SCAN+rVV10": 0.53, "RPBE": 1.07}, "end": {"HSE06": -1.39, "HISS": -1.67, "r²SCAN": -1.48, "r²SCAN+rVV10": -1.55, "RPBE": -0.67}}, "agreement_of_the_functionals": {"spread_of_the_barrier": "0.17 eV, or 18% of HSE06's barrier", "all_give_the_reaction_energy_one_sign": true}, "paths": {"HSE06": {"note": "These energies are of the electronic state that the band followed. With the atoms unmoved, the search for lower states lowered the top by 0.13 eV. Only the start, top and end were searched.", "distance_along_it_angstrom": [0.0, 1.27, 3.32, 4.78, 6.52, 8.24, 9.89], "uncorrected_energy_eV": [0.0, 0.08, 1.1, -0.99, -0.57, -0.88, -1.21], "lengths_angstrom": {"Hf2–H251": [3.97, 4.0, 3.39, 3.76, 3.45, 2.91, 1.89], "Hf2–H252": [4.28, 3.5, 2.72, 1.98, 2.0, 1.95, 2.02], "Hf8–O90": [2.3, 2.3, 2.26, 2.38, 2.35, 3.0, 3.04], "Hf15–H252": [3.78, 3.26, 2.07, 1.98, 1.95, 1.93, 1.95], "Hf17–O50": [3.4, 3.35, 2.61, 2.4, 2.12, 2.12, 2.12], "O50–Al123": [1.82, 1.82, 1.82, 1.88, 2.3, 3.31, 3.43], "Al123–H251": [3.56, 3.25, 3.17, 3.23, 1.81, 1.63, 1.6], "H251–H252": [0.75, 0.75, 0.82, 2.0, 2.01, 1.82, 1.85]}}, "r²SCAN": {"note": "These energies are of the electronic state that the band followed. With the atoms unmoved, the search for lower states lowered the top by 0.11 eV. Only the start, top and end were searched.", "distance_along_it_angstrom": [0.0, 1.14, 3.4, 4.89, 6.61, 8.18, 10.03], "uncorrected_energy_eV": [0.0, 0.04, 1.02, -0.92, -0.51, -0.88, -1.19], "lengths_angstrom": {"Hf2–H251": [3.94, 4.08, 3.39, 3.75, 3.46, 3.06, 1.88], "Hf2–H252": [4.26, 3.55, 2.71, 1.98, 2.01, 1.95, 2.03], "Hf8–O90": [2.31, 2.31, 2.27, 2.4, 2.36, 2.97, 3.02], "Hf15–H252": [3.77, 3.38, 2.09, 1.97, 1.95, 1.93, 1.95], "Hf17–O50": [3.4, 3.36, 2.55, 2.38, 2.12, 2.11, 2.12], "O50–Al123": [1.82, 1.82, 1.83, 1.89, 2.28, 3.27, 3.44], "Al123–H251": [3.55, 3.29, 3.16, 3.21, 1.83, 1.65, 1.6], "H251–H252": [0.75, 0.74, 0.82, 1.99, 2.01, 1.87, 1.86]}}}, "hydrogen's_vibrations_in_r²SCAN": {"moving_atoms_with_all_others_held": ["H251", "H252"], "harmonic_modes_per_cm": {"start": [326, 451, 468, 578, 715, 4302], "top": [575, 644, 718, 829, 1273, 3074], "end": [576, 810, 1000, 1180, 1466, 2237], "H₂ in the gas": [4437]}, "note": "The top's unstable mode needs atoms that are held here, so it isn't among these, and the top's zero-point term keeps a mode too many.", "zero_point_energy_to_add_eV": {"barrier": {"H": 0.017, "D": 0.012}, "top_over_H₂_in_the_gas": {"H": 0.17, "D": 0.12}, "reverse_barrier": {"H": -0.01, "D": -0.007}, "reaction_energy": {"H": 0.027, "D": 0.019}}}, "rates": {"about": "Estimates as (kT/h) exp(−barrier/kT), with any zero-point term above, and with no entropy or tunnelling. They are for atoms that already lie as at that end, so the supply of a reactant isn't in them. A barrier under 0.15 eV has none, nor has a path with no top between its ends, or an end that is held or that lies over a dip. The isotope ratio is from the harmonic partition functions of the modes above. An error of 0.1 eV is a factor of 18 at 125 °C, and of 6 at 400 °C.", "forward at 125 °C": {"log10_per_second": {"HSE06": 0.6, "HISS": -0.5, "r²SCAN": 1.2, "r²SCAN+rVV10": 1.2, "RPBE": 1.7}, "spread_in_decades": 2.2, "rate_over_that_with_D_for_every_moving_H": 1.2}, "forward at 400 °C": {"log10_per_second": {"HSE06": 5.8, "HISS": 5.2, "r²SCAN": 6.2, "r²SCAN+rVV10": 6.2, "RPBE": 6.5}, "spread_in_decades": 1.3, "rate_over_that_with_D_for_every_moving_H": 1.2}, "reverse at 125 °C": {"log10_per_second": {"HSE06": -14.4, "HISS": -17.7, "r²SCAN": -13.5, "r²SCAN+rVV10": -13.3, "RPBE": -8.9}, "spread_in_decades": 8.8, "rate_over_that_with_D_for_every_moving_H": 1.0}, "reverse at 400 °C": {"log10_per_second": {"HSE06": -3.0, "HISS": -5.0, "r²SCAN": -2.5, "r²SCAN+rVV10": -2.4, "RPBE": 0.3}, "spread_in_decades": 5.3, "rate_over_that_with_D_for_every_moving_H": 0.9}}, "electrons_in_HSE06": {"gap of amorphous HfO₂, eV": 5.55, "start": {"iao_charges": {"H251": -0.03, "H252": 0.08, "Al123": 1.27, "Hf2": 1.52, "Hf15": 1.31}, "localised orbitals over the valence edge of amorphous HfO₂": [{"eV": 3.73, "spin": "both", "filling": 1.0, "largest_shares": {"Hf15": 0.22, "Hf40": 0.17, "Hf17": 0.12, "O226": 0.07}}]}, "top": {"iao_charges": {"H251": 0.02, "H252": 0.02, "Al123": 1.26, "Hf2": 1.53, "Hf15": 1.08}, "hirshfeld_spins": {"Hf40": -0.28, "Hf15": 0.14, "H252": 0.06, "H251": 0.06}, "localised orbitals over the valence edge of amorphous HfO₂": [{"eV": 3.73, "spin": "down", "filling": 1.0, "largest_shares": {"Hf40": 0.27, "Hf15": 0.2, "O226": 0.09, "O179": 0.07}}, {"eV": 3.81, "spin": "up", "filling": 1.0, "largest_shares": {"Hf15": 0.28, "H251": 0.14, "H252": 0.13, "O44": 0.06}}, {"eV": 5.49, "spin": "down", "filling": 0.0, "largest_shares": {"Hf15": 0.17, "H251": 0.1, "H252": 0.1, "Hf2": 0.1}}]}, "end": {"iao_charges": {"H251": -0.26, "H252": -0.27, "Al123": 1.22, "Hf2": 1.42, "Hf15": 1.46}, "localised orbitals over the valence edge of amorphous HfO₂": [{"eV": 0.52, "spin": "both", "filling": 1.0, "largest_shares": {"H252": 0.33, "H251": 0.17, "O226": 0.06}}]}}, "ends_in_HSE06": {"start": [{"atom": "H251", "bonds_angstrom": {"H252": 0.746}}, {"atom": "H252", "bonds_angstrom": {"H251": 0.746}}, {"atom": "Al123", "bonds_angstrom": {"O100": 1.811, "O50": 1.82, "O188": 1.82, "O201": 1.979, "O116": 1.989}}, {"atom": "Hf2", "bonds_angstrom": {"O48": 2.01, "O226": 2.026, "O247": 2.051, "O210": 2.052, "O50": 2.102}}, {"atom": "Hf15", "bonds_angstrom": {"O179": 2.011, "O44": 2.046, "O50": 2.094, "O103": 2.139, "O226": 2.266, "O66": 2.728}}], "end": [{"atom": "H251", "bonds_angstrom": {"Al123": 1.596, "Hf2": 1.892}, "bond_angles_degrees": [165.0]}, {"atom": "H252", "bonds_angstrom": {"Hf15": 1.951, "Hf2": 2.023}, "bond_angles_degrees": [100.3]}, {"atom": "Al123", "bonds_angstrom": {"H251": 1.596, "O100": 1.763, "O188": 1.788, "O201": 1.913, "O116": 2.048}}, {"atom": "Hf2", "bonds_angstrom": {"H251": 1.892, "H252": 2.023, "O48": 2.068, "O210": 2.1, "O247": 2.116, "O226": 2.176, "O50": 2.208}}, {"atom": "Hf15", "bonds_angstrom": {"H252": 1.951, "O179": 1.982, "O44": 1.995, "O50": 2.019, "O103": 2.065, "O226": 2.279}}]}, "near_atoms_in_HSE06_angstrom": {"start": {"H252": [0.07, -1.07, 1.61], "H251": [0.76, -0.91, 1.36], "Hf15": [-1.72, 0.67, -1.24], "O82": [1.8, -0.56, -0.77], "O50": [-0.67, 1.4, 0.42], "O103": [-0.65, -1.07, -1.9], "Hf2": [0.76, 2.5, -0.66], "O226": [0.19, 1.37, -2.24], "Al131": [2.73, 0.14, 0.49], "O208": [-1.69, -1.76, 1.83], "O247": [2.35, 1.89, 0.48], "O116": [0.53, 1.28, 2.9], "Al123": [-1.12, 2.02, 2.07], "Al156": [-3.0, -1.45, 0.66], "Hf8": [0.86, -0.47, -3.18], "O44": [-3.06, -0.86, -1.02], "O245": [-3.19, 0.16, 1.52], "O228": [2.76, -0.01, 2.29], "Al148": [-1.12, -3.42, 1.16], "O244": [2.63, -2.54, 1.05], "Al140": [1.54, 0.0, 3.54], "Al159": [-2.36, -0.52, 3.12], "O179": [-2.37, 0.74, -3.14], "O188": [-1.9, 1.22, 3.51], "O210": [-0.23, 4.27, -0.36], "Al168": [1.78, -3.03, 2.56], "O78": [1.39, -1.82, 3.82], "O100": [-0.31, 3.6, 2.44], "O201": [-2.74, 2.85, 1.3], "O66": [-4.25, 1.43, -0.57], "O48": [1.95, 3.86, -1.53], "Al152": [1.05, 2.93, 3.45], "Al158": [-4.09, 1.66, 1.2], "Hf17": [-2.33, 4.31, -0.16], "O90": [0.07, 0.93, -4.83], "Al149": [-1.59, 1.64, 5.25]}, "top, those over 0.1 Å from the start": {"H252": [0.0, 0.0, 0.0], "H251": [-0.64, -0.4, 0.31], "Hf15": [-1.58, 0.59, -1.2], "O50": [-1.02, 2.04, 0.3], "O103": [-0.58, -1.09, -2.03], "O226": [0.27, 1.44, -2.29], "O116": [0.47, 1.27, 2.78], "Al123": [-1.28, 2.12, 2.11], "Al156": [-2.89, -1.37, 0.63], "O245": [-3.11, 0.24, 1.54], "O210": [-0.23, 4.3, -0.48], "O201": [-2.95, 2.98, 1.52], "Hf17": [-2.3, 4.3, 0.03]}, "end, those over 0.1 Å from the start": {"H252": [-0.19, 0.62, -0.19], "H251": [-0.44, 2.09, 0.91], "Hf15": [-1.69, 0.5, -1.43], "O82": [1.81, -0.65, -0.88], "O50": [-1.63, 2.5, -1.11], "O103": [-0.65, -1.19, -2.0], "Hf2": [0.53, 2.45, -0.67], "O226": [0.14, 1.34, -2.5], "Al131": [2.61, 0.11, 0.46], "O247": [2.21, 1.84, 0.47], "O116": [0.45, 1.31, 3.01], "Al123": [-1.25, 2.2, 2.29], "Hf8": [1.04, -0.59, -2.99], "O228": [2.66, -0.02, 2.28], "O179": [-2.36, 0.76, -3.28], "O188": [-1.99, 1.24, 3.6], "O210": [-0.23, 4.38, -0.32], "O100": [-0.45, 3.7, 2.73], "O201": [-2.82, 2.87, 1.43], "O66": [-4.4, 1.39, -0.5], "O48": [1.87, 3.78, -1.5], "Al152": [1.0, 2.96, 3.56], "O90": [0.0, 1.14, -5.26], "Al149": [-1.68, 1.62, 5.33]}}, "run_times": ["r²SCAN relaxation in our DFT code (250 atoms): 68 s on 16 vCPUs (AMD EPYC).", "r²SCAN single point with a search for lower states in our DFT code, 4 runs (250 to 251 atoms): 233 to 1,375 s each on 16 vCPUs (AMD EPYC, Intel Xeon 6975P-C).", "sketches of the reaction's routes from a model of springs: 3 s on 2 vCPUs (AMD EPYC).", "searches for saddles and their ends with a learned potential, and not DFT (251 atoms): 35 s on one shared H100.", "r²SCAN single point in our DFT code, 2 runs (251 atoms): 44 to 53 s each on 16 vCPUs (AMD EPYC, Intel Xeon).", "r²SCAN relaxation of a reaction's end in our DFT code, 7 runs (249 to 251 atoms): 117 to 340 s each on 16 vCPUs (AMD EPYC, Intel Xeon, Intel Xeon Platinum 8375C).", "search of the reaction's routes with the learned potential PET-MAD (251 atoms): 1,308 s on 16 vCPUs (Intel Xeon).", "r²SCAN elastic band in our DFT code, 2 runs (251 atoms): 2,246 to 3,338 s each on 16 vCPUs (AMD EPYC, Intel Xeon 6975P-C).", "r²SCAN single point with a search for lower states in our DFT code, 2 runs (249 to 251 atoms): 22 to 30 s each on one H100.", "HSE06 relaxation in our DFT code (250 atoms): 497 s on 16 vCPUs (AMD EPYC).", "HSE06 single point with a search for lower states in our DFT code (250 atoms): 50 s on one H200.", "HSE06 relaxation of a reaction's end in our DFT code, 3 runs (249 to 251 atoms): 17 to 19 s each on one H100.", "HSE06 elastic band in our DFT code (251 atoms): 264 s on one H100.", "HSE06 single point with a search for lower states in our DFT code, 5 runs (249 to 251 atoms): 49 to 96 s each on one H100.", "HISS single point with a search for lower states in our DFT code, 5 runs (249 to 251 atoms): 65 to 114 s each on one H100.", "HISS single point with a search for lower states in our DFT code (250 atoms): 88 s on one H200.", "RPBE single point with a search for lower states in our DFT code, 5 runs (250 to 251 atoms): 129 to 1,438 s each on 16 vCPUs (AMD EPYC, AMD EPYC 9755, Intel Xeon 6975P-C).", "RPBE single point with a search for lower states in our DFT code (249 atoms): 15 s on one H100.", "r²SCAN+rVV10 single point with a search for lower states in our DFT code, 5 runs (250 to 251 atoms): 223 to 1,957 s each on 16 vCPUs (AMD EPYC, AMD EPYC 9755, Intel Xeon 6975P-C, Intel Xeon Platinum 8375C).", "r²SCAN+rVV10 single point with a search for lower states in our DFT code (249 atoms): 20 s on one H100.", "r²SCAN displacements of hydrogen in our DFT code, 3 runs (251 atoms): 667 to 1,014 s each on 16 vCPUs (AMD EPYC 9755, Intel Xeon 6975P-C, Intel Xeon Platinum 8488C)."]}